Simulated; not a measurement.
{"material": "amorphous SiO₂/largely crystalline HfO₂ with an oxide layer of 50% Lu and 50% Sc", "family": "dipole layers between amorphous silica and largely crystalline hafnia", "design": {"dopant": "Sc", "codopant": "Lu", "share": 50}, "added_cations_1e14_per_cm2": {"Lu": 3.63, "Sc": 3.63}, "method": "Learned potentials made this structure. NEP89 quenched the two films, and PET-MAD relaxed them, and then, with every mass set to 25 u, melted the middle of the stack at 5000 K, held it at 3200 K for 4.5 ps, cooled it to 1400 K in 9 ps and then to 100 K, and relaxed it. r²SCAN at 500 eV (PAW, Γ point, dipole correction) then relaxed it for up to 12 steps, towards 0.12 eV/Å. Atoms tagged 0 stayed where the potentials put them, and those tagged 2 moved as one body. The undoped stacks' and crystalline oxides' values were calculated beforehand in the DFT code, with the same PAW files. A threshold shift is the vacuum step of a blank, which is the same stack with a layer of HfO₂, less this stack's.", "check_against_measurements": "This method missed its check: for six elements, differences between mean shifts were 0.32 V off, where 0.25 was allowed and predicting no change gives 0.44. That supports a large change's direction, and not its size. The other quantities are unchecked. No measured shift was compared for Lu. Measured with Sc alone, in other stacks: −0.05 V for a whole film of its oxide, with fixed charge taken out (Adachi et al., ECS Transactions 11(4), 157, 2007).", "limits": "There is no silicon channel, gate metal or fixed charge, and the layer was put at the interface by hand. The potentials have no explicit long-range electrostatics. PET-MAD's energies favour large dipoles more than r²SCAN's do, so it probably exaggerates differences between layers. The slab's free faces can set its gap. The melt's height is fixed by an assumed volume for each oxide, which the added thickness mostly repeats.", "note": "This is one small glass. Its step scatters from glass to glass by 0.6 to 1.2 V, depending on the layer, so only the mean of many is a prediction. A state's shares are as the DFT code divides it among the atoms, and another division would give other shares.", "zero_of_the_shifts": "The blank only adds HfO₂ to HfO₂, which should shift nothing, yet its vacuum step lies 0.26 ± 0.05 V from that of the stack with no layer, for an unknown cause. So the zero of these shifts is unsure by about that much, and those from the blank were mostly more negative than the measured ones. This layer's mean shift is negative from the blank and positive from the stack with no layer, so the calculation doesn't show which way it moves a threshold.", "threshold_shift_of_all_cells_V": {"mean": -0.151, "standard_error": 0.079, "cells": 128, "mean_from_the_stack_with_no_layer": 0.113}, "r2SCAN": {"vacuum_step_hafnia_less_silica_eV": -0.932, "slab_gap_eV": 3.868, "highest_filled_state_shares": {"O": 0.94, "Si": 0.0, "Hf": 0.02, "Lu": 0.02, "Sc": 0.01}, "lowest_empty_state_shares": {"O": 0.4, "Si": 0.0, "Hf": 0.56, "Lu": 0.0, "Sc": 0.04}, "threshold_shift_V": -0.743, "largest_force_left_eV_per_angstrom": 0.099, "dopants": {"Lu": {"effective_coordination_number": 5.72, "oxygen_bond_angstrom": 2.245, "share_of_its_oxygens_on_Si": 0.11, "share_of_its_oxygens_on_Hf": 0.84}, "Sc": {"effective_coordination_number": 4.63, "oxygen_bond_angstrom": 2.079, "share_of_its_oxygens_on_Si": 0.44, "share_of_its_oxygens_on_Hf": 0.56}}, "Si_O_Si_bridges": 42, "oxygens_on_one_Si": 11, "O_O_bonds": 0}, "structure_from_the_learned_potentials": {"cell_angstrom": [10.5, 10.5, 29.0], "elements": "O O O Si O O O Si Si Si O O O O Si O O O O O O O O O O Si Si O O O Si Si O Si O O Si O O O Si Si Si O Si O O Si O O O O O O O O Si O Si O O Si Si O Si O Si Si O Si O O O Hf O O Hf O O Hf O O O Hf O O Hf Hf Hf O O Hf Hf O O O Hf Hf O O O O O O O Hf O Hf Hf Hf O O O O O O O Hf O O Hf O O Hf O Hf O O O Hf Hf O Hf O O O O O O O O Hf Hf O Lu O O O O O O O Sc O Sc Sc O Lu O O Lu O Sc Lu", "tags": "10011101101011011000001010011010111000100000101001110010001011000011011122122111111212222111221121222212211112121222111122112111111121211222212111111111111111111111", "positions_angstrom": [[8.814, 0.152, 11.942], [8.244, 7.063, 5.224], [1.873, 1.411, 7.043], [0.885, 2.519, 14.435], [3.264, 5.58, 12.758], [2.503, 6.214, 10.181], [1.326, 9.439, 7.312], [7.279, 6.013, 11.14], [9.848, 2.705, 9.646], [7.905, 9.722, 8.52], [1.749, 2.728, 13.027], [9.821, 8.393, 6.502], [7.797, 0.056, 14.344], [0.322, 0.96, 14.472], [4.308, 3.884, 6.432], [2.947, 1.121, 11.339], [5.3, 3.425, 10.393], [9.495, 9.501, 8.849], [7.973, 9.884, 5.309], [5.726, 4.216, 5.709], [7.394, 2.097, 5.576], [3.8, 10.243, 7.538], [7.179, 10.186, 9.913], [7.485, 3.846, 7.626], [7.418, 5.781, 9.505], [7.238, 3.66, 6.013], [0.405, 1.994, 6.793], [0.563, 2.333, 10.658], [7.029, 4.524, 11.853], [1.698, 5.361, 7.779], [5.508, 8.276, 12.164], [2.68, 9.256, 8.16], [2.767, 3.706, 10.656], [2.976, 9.963, 11.224], [8.499, 1.988, 10.116], [7.784, 0.582, 7.639], [1.443, 4.853, 6.249], [3.001, 4.612, 5.738], [10.113, 3.481, 14.584], [8.394, 4.509, 5.234], [8.338, 4.94, 8.484], [3.43, 1.327, 7.433], [1.965, 6.646, 8.718], [0.536, 7.417, 8.775], [8.277, 9.605, 13.071], [4.382, 4.26, 8.036], [9.485, 4.256, 9.443], [0.031, 8.687, 7.905], [7.431, 8.528, 7.481], [2.439, 9.654, 9.714], [4.472, 9.314, 11.377], [6.912, 9.033, 12.476], [0.649, 3.451, 6.156], [0.347, 5.81, 5.445], [8.563, 6.617, 11.844], [4.195, 2.248, 6.345], [9.213, 5.822, 5.76], [9.158, 5.789, 7.387], [6.013, 3.277, 11.829], [9.852, 1.128, 5.912], [4.857, 7.911, 13.563], [1.961, 2.384, 11.46], [8.248, 0.815, 6.085], [3.086, 7.684, 8.1], [8.273, 8.459, 6.066], [10.147, 2.132, 8.188], [2.22, 5.398, 11.569], [4.051, 3.404, 9.424], [3.798, 1.894, 8.905], [7.766, 0.843, 10.937], [1.932, 9.468, 12.331], [5.944, 6.969, 11.277], [9.238, 0.99, 21.5], [5.314, 9.827, 22.201], [1.882, 6.632, 20.072], [4.04, 2.684, 23.398], [5.513, 6.148, 21.888], [10.268, 1.127, 17.43], [9.604, 7.884, 21.114], [3.776, 4.085, 19.263], [7.728, 2.314, 19.034], [2.146, 4.436, 18.101], [2.514, 0.574, 17.455], [2.933, 7.71, 23.145], [1.235, 7.282, 14.117], [1.146, 4.36, 21.705], [5.407, 2.614, 21.858], [7.867, 0.948, 23.036], [0.476, 6.357, 21.688], [0.144, 9.426, 16.042], [8.108, 2.134, 15.873], [8.636, 4.244, 15.814], [2.693, 4.363, 23.008], [3.494, 9.665, 23.593], [9.004, 3.786, 21.25], [7.55, 4.659, 17.722], [0.075, 2.559, 21.965], [6.345, 9.409, 18.378], [6.113, 8.096, 22.69], [6.962, 5.935, 23.386], [3.9, 4.268, 21.362], [6.428, 4.333, 21.481], [7.898, 10.482, 17.4], [8.827, 9.469, 22.998], [1.239, 8.305, 22.235], [9.212, 0.39, 15.813], [5.211, 0.596, 17.904], [8.574, 7.488, 19.32], [1.086, 9.416, 17.853], [8.088, 7.569, 22.56], [6.513, 3.848, 15.384], [9.236, 2.618, 23.518], [8.01, 9.487, 19.726], [1.562, 2.693, 23.57], [1.664, 6.119, 23.449], [1.217, 0.702, 22.03], [5.154, 9.469, 20.022], [8.966, 0.769, 19.047], [10.381, 2.505, 19.55], [4.704, 8.519, 17.527], [10.325, 9.798, 21.437], [3.967, 7.738, 21.487], [5.038, 2.518, 19.723], [1.235, 2.615, 17.778], [6.251, 0.005, 23.776], [8.931, 3.965, 19.181], [7.252, 6.846, 20.832], [10.129, 7.935, 18.169], [7.099, 7.543, 17.966], [3.503, 7.852, 19.363], [3.764, 0.742, 19.363], [2.859, 9.268, 15.083], [8.0, 4.261, 22.883], [4.727, 3.906, 17.427], [6.53, 0.886, 21.472], [0.106, 10.135, 19.531], [10.114, 4.093, 17.429], [6.761, 2.7, 23.366], [9.392, 5.994, 22.896], [3.917, 0.888, 21.522], [4.118, 5.976, 23.407], [1.088, 9.25, 14.139], [2.793, 1.084, 23.169], [2.56, 9.609, 19.562], [4.238, 3.776, 15.123], [8.901, 5.89, 14.879], [4.641, 6.034, 19.206], [6.733, 1.742, 11.905], [5.182, 3.139, 13.201], [0.708, 5.338, 11.999], [9.528, 8.706, 13.538], [5.079, 1.507, 15.482], [3.992, 10.335, 16.262], [1.958, 2.82, 15.673], [9.938, 6.465, 13.262], [6.617, 1.94, 14.355], [2.522, 2.338, 19.351], [5.661, 6.0, 17.243], [9.768, 5.775, 19.686], [4.214, 5.841, 15.614], [6.314, 2.497, 17.406], [2.207, 7.76, 17.725], [3.317, 7.015, 14.275], [0.882, 6.141, 18.215]]}, "structure_after_r2SCAN": {"cell_angstrom": [10.5, 10.5, 29.0], "elements": "O O O Si O O O Si Si Si O O O O Si O O O O O O O O O O Si Si O O O Si Si O Si O O Si O O O Si Si Si O Si O O Si O O O O O O O O Si O Si O O Si Si O Si O Si Si O Si O O O Hf O O Hf O O Hf O O O Hf O O Hf Hf Hf O O Hf Hf O O O Hf Hf O O O O O O O Hf O Hf Hf Hf O O O O O O O Hf O O Hf O O Hf O Hf O O O Hf Hf O Hf O O O O O O O O Hf Hf O Lu O O O O O O O Sc O Sc Sc O Lu O O Lu O Sc Lu", "tags": "10011101101011011000001010011010111000100000101001110010001011000011011122122111111212222111221121222212211112121222111122112111111121211222212111111111111111111111", "positions_angstrom": [[8.882, -0.024, 11.777], [8.244, 7.063, 5.224], [1.873, 1.411, 7.043], [1.01, 2.156, 14.235], [3.343, 5.511, 12.629], [2.514, 6.189, 10.154], [1.326, 9.439, 7.312], [7.265, 5.909, 11.137], [9.89, 2.711, 9.642], [7.905, 9.722, 8.52], [1.898, 2.57, 12.911], [9.821, 8.393, 6.502], [7.851, -0.133, 14.125], [0.472, 0.599, 14.21], [4.308, 3.884, 6.432], [3.065, 1.038, 11.246], [5.399, 3.343, 10.317], [9.495, 9.501, 8.849], [7.973, 9.884, 5.309], [5.726, 4.216, 5.709], [7.394, 2.097, 5.576], [3.8, 10.243, 7.538], [7.14, 10.186, 9.874], [7.485, 3.846, 7.626], [7.382, 5.752, 9.492], [7.238, 3.66, 6.013], [0.405, 1.994, 6.793], [0.656, 2.29, 10.572], [7.088, 4.406, 11.825], [1.698, 5.361, 7.779], [5.503, 8.152, 12.159], [2.68, 9.256, 8.16], [2.853, 3.661, 10.6], [3.074, 9.887, 11.177], [8.565, 1.97, 10.134], [7.784, 0.582, 7.639], [1.443, 4.853, 6.249], [3.001, 4.612, 5.738], [10.219, 3.083, 14.342], [8.394, 4.509, 5.234], [8.338, 4.94, 8.484], [3.43, 1.327, 7.433], [1.965, 6.646, 8.718], [0.536, 7.417, 8.775], [8.338, 9.41, 12.882], [4.382, 4.26, 8.036], [9.49, 4.256, 9.443], [0.031, 8.687, 7.905], [7.431, 8.528, 7.481], [2.431, 9.608, 9.713], [4.546, 9.194, 11.293], [6.962, 8.837, 12.329], [0.649, 3.451, 6.156], [0.347, 5.81, 5.445], [8.573, 6.523, 11.78], [4.195, 2.248, 6.345], [9.213, 5.822, 5.76], [9.158, 5.789, 7.387], [6.053, 3.182, 11.779], [9.852, 1.128, 5.912], [4.833, 7.952, 13.604], [2.066, 2.292, 11.343], [8.248, 0.815, 6.085], [3.086, 7.684, 8.1], [8.273, 8.459, 6.066], [10.147, 2.132, 8.188], [2.274, 5.288, 11.487], [4.114, 3.385, 9.402], [3.798, 1.894, 8.905], [7.826, 0.787, 10.883], [2.104, 9.371, 12.329], [5.882, 6.776, 11.358], [9.625, 0.383, 21.107], [5.701, 9.219, 21.808], [2.299, 5.963, 19.702], [4.427, 2.077, 23.005], [5.9, 5.54, 21.495], [10.407, 0.809, 17.094], [9.982, 7.298, 20.713], [4.1, 3.535, 18.922], [8.078, 1.765, 18.807], [2.502, 3.798, 17.728], [2.774, 0.157, 17.183], [3.321, 7.102, 22.752], [1.312, 6.986, 13.904], [1.533, 3.753, 21.312], [5.794, 2.006, 21.465], [8.255, 0.34, 22.643], [0.863, 5.749, 21.295], [0.159, 9.04, 15.849], [8.221, 1.798, 15.708], [8.851, 3.871, 15.632], [3.081, 3.756, 22.615], [3.882, 9.057, 23.2], [9.404, 3.198, 20.9], [7.858, 4.188, 17.55], [0.462, 1.951, 21.572], [6.651, 8.821, 18.001], [6.5, 7.488, 22.297], [7.349, 5.327, 22.992], [4.287, 3.66, 20.97], [6.815, 3.725, 21.088], [8.088, 10.05, 17.11], [9.215, 8.861, 22.606], [1.626, 7.697, 21.842], [9.332, 0.055, 15.559], [5.447, 0.01, 17.539], [8.92, 6.897, 18.919], [1.475, 8.729, 17.383], [8.476, 6.961, 22.167], [6.776, 3.665, 15.132], [9.623, 2.01, 23.125], [8.36, 8.869, 19.331], [1.95, 2.086, 23.177], [2.051, 5.511, 23.056], [1.605, 0.094, 21.637], [5.49, 8.869, 19.637], [9.294, 0.204, 18.752], [10.749, 1.929, 19.272], [5.014, 7.975, 17.098], [10.712, 9.19, 21.044], [4.354, 7.13, 21.094], [5.394, 1.941, 19.308], [1.545, 1.987, 17.573], [6.638, -0.603, 23.383], [9.265, 3.416, 18.878], [7.635, 6.235, 20.435], [10.516, 7.301, 17.782], [7.43, 6.993, 17.57], [3.863, 7.205, 18.962], [4.028, 0.154, 19.021], [2.73, 8.824, 15.252], [8.387, 3.653, 22.49], [5.036, 3.377, 17.106], [6.918, 0.278, 21.078], [0.462, 9.559, 19.097], [10.418, 3.611, 17.155], [7.148, 2.092, 22.973], [9.779, 5.386, 22.503], [4.304, 0.28, 21.129], [4.506, 5.368, 23.014], [1.125, 8.941, 14.0], [3.18, 0.476, 22.776], [2.903, 8.963, 19.095], [4.206, 3.307, 15.027], [9.11, 5.57, 14.762], [5.035, 5.458, 18.835], [6.81, 1.656, 11.87], [5.165, 2.98, 13.087], [0.765, 5.09, 11.874], [9.594, 8.532, 13.385], [5.214, 1.15, 15.213], [4.288, 9.871, 15.918], [2.105, 2.367, 15.444], [10.008, 6.2, 13.125], [6.759, 1.765, 14.181], [2.857, 1.786, 19.16], [6.014, 5.421, 16.807], [10.148, 5.199, 19.389], [4.319, 5.384, 15.39], [6.574, 1.917, 17.285], [2.566, 7.041, 17.319], [3.399, 6.729, 14.271], [1.211, 5.476, 17.868]]}, "run_times": ["melt and quench of 2 cells with the learned potential PET-MAD, 64 runs (164 atoms): 2,068 to 5,318 s each on 4 vCPUs (AMD EPYC, Intel Xeon).", "r²SCAN relaxation, 128 runs (164 atoms): 130 to 958 s each on 16 vCPUs (AMD EPYC, Intel Xeon).", "HSE06 single point, 4 runs (164 atoms): 495 to 709 s each on 16 vCPUs (AMD EPYC)."]}